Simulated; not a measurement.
{"formula": "Sr2Pd2Sn", "space_group": "Fdd2", "property": "Mössbauer parameters", "of": {"nucleus": "119Sn"}, "method": {"name": "r²SCAN", "program": "dft", "known_error": "In our tests its isomer shifts missed 27 measured ones by 0.12 mm/s on average, and its splittings were typically a quarter off, and too large for tin(II)."}, "notes": ["The parameters are for atoms at rest. Velocities are for the γ ray of 23.87 keV. The splitting has the sign of eQVzz, for the excited level's tabulated quadrupole moment Q of −132 mb (Stone, IAEA, INDC(NDS)-0833, 2021).", "The isomer shift is against CaSnO₃ or SnO₂, from the density at the nucleus by a straight line that is fitted to the measured shifts of 27 sites. How well it ranks similar crystals hasn't been tested.", "Spin–orbit coupling is left out, which can move the gradients at and beside Sn. In our tests it moved some heavy elements' by next to nothing, and Bi's in Bi₂Se₃ by over half."], "caution": "The crystal's structure or ground state is in some doubt; see the notes after the results.", "structure": {"cell": {"a": 10.605, "b": 16.4, "c": 5.961}, "sites": [["Sr", "16b", 0.082, 0.2018, 0], ["Pd", "16b", 0.0858, 0.1254, 0.5037], ["Sn", "8a", 0, 0, 0.2532]], "relaxed_in": "r²SCAN", "starting_structure": "a calculated one, made by putting other elements into a structure from the Materials Project or the Crystallography Open Database and relaxing it with the learned potential PET-OMat"}, "values": {"sites": {"Sn": {"isomer_shift_mm_per_s": 1.67, "quadrupole_splitting_mm_per_s": 0.33, "Vzz_1e21_V_per_m2": -3.7, "asymmetry": 0.73, "Vzz_axis": "along a"}}}, "ground_state": {"method": "r²SCAN", "program": "dft", "energy_above_hull_meV_per_atom": 0, "magnetic_order": "none"}, "notes_on_the_results": {"notes": ["By Löwdin's projections, Sn's valence shell holds 1.29 s and 3.09 p electrons, of which the p orbital along the axis of Vzz holds 1.07 electrons, and the two across it 1.01 each on average. These counts move charge from anions to cations, so they compare only between sites with like neighbours, and to about 0.03 electron. In our tests an imbalance of under 0.2 electron followed the gradient poorly. In a few test crystals an s electron was worth about +3.6 mm/s of shift, and a p electron −0.4.", "The remaining notes are on the crystal's structure and ground state.", "Learned potentials relaxed some other structures of this formula and put them higher, and DFT didn't calculate them, so one may still be lower."]}, "run_times": {"this_property": ["r²SCAN single point with electric field gradients, 2 runs (10 atoms): 20 s (768 k-points) and 40 s (1,500 k-points) on 16 vCPUs (AMD EPYC).", "r²SCAN single point (10 atoms, 324 k-points): 59 s on 4 vCPUs (AMD EPYC).", "Together these used 20 vCPU-minutes."]}}